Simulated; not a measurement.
{"formula": "Mg2GeBr6", "space_group": "P-31m", "property": "refractive index and optical absorption", "method": {"name": "r²SCAN+rVV10 by independent particles, moved to HSE06's gap, without excitons, local fields, phonons or spin–orbit coupling", "program": "dft", "known_error": "In our tests on 54 crystals with direct gaps over 1.2 eV, it missed the refractive index measured below the gap by 3% on average, while Abbe numbers were about a quarter too high, and absorption near the edge was often only half the measured."}, "notes": ["Local fields would lower the index and the absorption most for light polarised perpendicular to its layers. In our tests on four layered semiconductors, that index less the one within the layers was 0.2 to 0.6 too high, so a large birefringence may be half the real one, and a small one many times too small or of the wrong sign.", "The onsets share the error of HSE06's gap. In our tests on 31 oxides and halides of Zn, Cd, Ga, In, Ge, Sn or Sb, HSE06's gap was nearly always narrower than the measured one, by 0.55 eV on average.", "The remaining notes are on the crystal's structure and ground state.", "The gap of a halide in r²SCAN+rVV10 is typically 25 to 35% too narrow, by our tests."], "values": {"refractive_index_at_long_wavelengths": 2.05, "electronic_permittivity": 4.21, "refractive_index_at_589_nm": 2.13, "refractive_index_at_589_nm_by_polarisation": {"across c": 2.15, "along c": 2.08}, "birefringence_at_long_wavelengths": 0.066, "birefringence_at_589_nm": 0.075, "abbe_number": 19, "onset_of_direct_absorption_at_1_per_μm_eV": 4.05, "onset_above_band_gap_eV": 0.07, "onset_of_direct_absorption_at_10_per_μm_eV": 4.45, "direct_absorption_at_589_nm_per_μm": 0, "efficiency_of_an_ideal_solar_cell_0.5_μm_thick_by_direct_absorption_percent": 0.0}, "structure": {"cell": {"a": 6.75, "c": 6.274}, "sites": [["Mg", "2c", "1/3", "2/3", 0], ["Ge", "1a", 0, 0, 0], ["Br", "6k", 0.3475, 0, 0.243]], "relaxed_in": "r²SCAN+rVV10", "starting_structure": "a calculated one from the Alexandria database"}, "ground_state": {"method": "r²SCAN+rVV10", "program": "dft", "energy_above_hull_meV_per_atom": 10, "magnetic_order": "none"}, "notes_on_the_results": {"notes": ["Every transition is moved up by 0.53 eV, which makes the least direct gap 3.98 eV, as in HSE06. That is also its band gap.", "The transition across r²SCAN+rVV10's least direct gap, at A, is weak: its Kane energy 2|p|²/m is 1.00 eV, as a mean over polarisations (0.00 across c and 3.0 along c). The first transition at that point whose mean Kane energy is 1 eV or more lies 0.46 eV higher.", "Some polarisation reaches 1 per μm at 3.99 eV, and at 4.31 eV all of them do, a spread of 0.32 eV. By axis, it is first reached at 4.31 eV across c and 3.99 eV along c.", "Up to 11 eV, the mean ε₂, smoothed by 0.1 eV, has peaks of 6.7 at 4.7 eV, 8.1 at 6.1 eV and 6.8 at 10.0 eV."]}, "run_times": {"this_property": ["HSE06 single point with band energies (9 atoms, 3×3×3 k-mesh, bands at 4 k-points): 9 s on 16 vCPUs (Intel Xeon).", "r²SCAN+rVV10 single point with independent-particle optics (9 atoms, 80 k-points, 83 bands, k·p interpolation between the k-points): 24 s on 4 vCPUs (AMD EPYC).", "r²SCAN+rVV10 single point with independent-particle optics (9 atoms, 80 k-points, 1 k-point for the optics, 20 empty bands): 12 s on 4 vCPUs (AMD EPYC).", "Together these used 4.8 vCPU-minutes."]}}